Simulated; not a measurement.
{"formula": "Ag5PS4Br2", "space_group": "Amm2", "property": "refractive index and optical absorption", "method": {"name": "r²SCAN by independent particles, moved to HSE06's gap, without excitons, local fields, phonons or spin–orbit coupling", "program": "dft", "known_error": "In our tests on 54 crystals with direct gaps over 1.2 eV, it missed the refractive index measured below the gap by 3% on average, while Abbe numbers were about a quarter too high, and absorption near the edge was often only half the measured."}, "notes": ["The onsets share the error of HSE06's gap. In our tests on 80 compounds of Cu or Ag, HSE06 missed the measured gap by 0.35 eV on average, and was usually too narrow.", "The remaining notes are on the crystal's structure and ground state.", "r²SCAN puts Cu's and Ag's filled d levels too high, so such a compound's gap is typically 0.6 to 1.1 eV too narrow, and can close."], "values": {"refractive_index_at_long_wavelengths": 2.38, "electronic_permittivity": 5.68, "refractive_index_at_589_nm": 2.52, "refractive_index_at_589_nm_by_polarisation": {"along a": 2.52, "along b": 2.57, "along c": 2.48}, "birefringence_at_long_wavelengths": 0.053, "birefringence_at_589_nm": 0.083, "abbe_number": null, "onset_of_direct_absorption_at_1_per_μm_eV": 2.82, "onset_above_band_gap_eV": 0.37, "onset_of_direct_absorption_at_10_per_μm_eV": 3.64, "direct_absorption_at_589_nm_per_μm": 0, "efficiency_of_an_ideal_solar_cell_0.5_μm_thick_by_direct_absorption_percent": 5.9}, "structure": {"cell": {"a": 7.507, "b": 11.288, "c": 6.387}, "sites": [["Ag", "2a", 0, 0, 0], ["Ag", "8f", 0.2892, 0.1922, 0.4365], ["P", "2b", 0.5, 0, 0.0388], ["S", "4c", 0.2761, 0, 0.2288], ["S", "4e", 0.5, 0.1447, 0.8403], ["Br", "4d", 0, 0.1693, 0.6883]], "relaxed_in": "r²SCAN", "starting_structure": "a calculated one, made by putting other elements into a structure from the Materials Project or the Crystallography Open Database and relaxing it with the learned potential PET-OMat"}, "ground_state": {"method": "r²SCAN", "program": "dft", "energy_above_hull_meV_per_atom": 0, "magnetic_order": "none"}, "notes_on_the_results": {"notes": ["Every transition is moved up by 0.73 eV, which makes the least direct gap 2.74 eV, as in HSE06. The band gap in HSE06 is 2.44 eV, and without phonons nothing is absorbed between the two.", "The transition across r²SCAN's least direct gap, at Γ, is allowed: its Kane energy 2|p|²/m is 2.26 eV, as a mean over polarisations (0.00 along a, 6.8 along b and 0.00 along c).", "Some polarisation reaches 1 per μm at 2.74 eV, and at 2.97 eV all of them do, a spread of 0.23 eV. By axis, it is first reached at 2.95 eV along a, 2.74 eV along b and 2.97 eV along c.", "Up to 10 eV, the mean ε₂, smoothed by 0.1 eV, has peaks of 7.3 at 5.0 eV, 6.1 at 8.5 eV and 5.8 at 9.5 eV.", "The mean index rises by 0.1316 from 656 to 486 nm, for an Abbe number of 11.6, which doesn't count, since the crystal absorbs at or near those wavelengths.", "Sunlight (AM1.5G) offers 6.9 mA/cm² above the band gap of 2.44 eV, of which a film 500 nm thick on a mirror, with no reflection at its front, absorbs 3.0 by direct transitions. With only the radiative loss of a perfect absorber with that gap, a film's efficiency would be 5.9%. With so indirect a gap a real film also absorbs with a phonon's help, as silicon does, and could be far more efficient."]}, "run_times": {"this_property": ["HSE06 single point with band energies (12 atoms, 36 k-points, bands at 5 k-points): 18 s on 16 vCPUs (AMD EPYC).", "r²SCAN single point with independent-particle optics (12 atoms, 72 k-points, 36-point k-mesh for the optics, 120 bands, k·p interpolation between the k-points): 56 s on 4 vCPUs (Intel Xeon).", "r²SCAN single point with independent-particle optics (12 atoms, 72 k-points, 1 k-point for the optics, 21 empty bands): 16 s on 4 vCPUs (AMD EPYC).", "Together these used 9.6 vCPU-minutes."]}}